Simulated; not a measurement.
{"formula": "Ni15GaGe4", "space_group": "P4/mmm", "property": "relaxed structure and formation energy", "method": {"name": "r²SCAN", "program": "dft", "known_error": "On magnetic metals in our tests, it missed measured formation enthalpies by 0.08 eV per atom and volumes by 2% on average. Its competing phases and elements may have used any of our builds. Put on one zero, their energies agreed within 0.13 meV per atom in nine of ten, but about one magnetic run in fifty ended in another state."}, "notes": ["A learned potential took the relaxation's first steps, and DFT finished it. No distortion of lower symmetry was looked for, except any that an order of spins or orbitals brings, so the crystal may be unstable against one.", "The hull is built from a list of measured and predicted phases of these elements, in the same method. Most of those were relaxed by a learned potential and then loosely by DFT, which in a few left the potential's cell as it was.", "In our tests the cohesive energies of 22 transition metals missed by 0.4 eV per atom on average, and a compound carries its elements' errors in proportion.", "The states at the Fermi level are averaged over about 0.1 eV.", "A label such as Ni1 counts that element's sites, in the structure's order.", "The formation energy is relative to ferromagnetic fcc Ni, α-Ga and diamond Ge.", "Our list of phases has no other structure of this formula, so none was compared."], "caution": "Some of these results are doubtful; see the notes after them.", "values": {"formation_energy_eV_per_atom": -0.252, "energy_above_hull_meV_per_atom": 0, "cohesive_energy_eV_per_atom": 4.66, "band_gap_eV": 0.0, "states_at_fermi_level_per_eV_per_atom": 0.53, "unenhanced_sommerfeld_coefficient_mJ_per_K2_per_mol_of_atoms": 1.24, "density_g_per_cm3": 9.33, "volume_Å3_per_atom": 11.03, "magnetic_order": "ferromagnetic", "kind_of_order_is_decided_in_this_method": false, "net_moment_μB_per_formula_unit": 1.78, "dimensions_of_bonding": 3, "is_polar": false, "nearest_neighbours_Å": {"Ni–Ge": 2.48, "Ni–Ni": 2.49, "Ni–Ga": 2.5}, "neighbours": {"Ni1": "4 Ga at 2.50 Å and 8 Ni at 2.51 Å [cuboctahedron]", "Ni2, Ni3, Ni4 and Ni6": "8 Ni at 2.49 to 2.50 Å and 4 Ge at 2.50 to 2.51 Å [cuboctahedron]", "Ni5": "2 Ge at 2.48 Å, 8 Ni (6 at 2.50 and 2 at 2.51 Å) and 2 Ga at 2.51 Å [cuboctahedron]", "Ga": "12 Ni (4 at 2.50 and 8 at 2.51 Å) [cuboctahedron]", "Ge1 and Ge2": "12 Ni at 2.48 to 2.51 Å [cuboctahedron]"}, "shortest_distances_of_other_pairs_Å": {"Ga–Ge": 3.52, "Ga–Ga": 3.53, "Ge–Ge": 3.53}, "lowest_mixture_of_other_formulas": [{"formula": "Ni12GaGe3", "space_group": "P4/mmm", "share_of_atoms": 0.8, "formation_energy_eV_per_atom": -0.254, "structure_is_from": "Alexandria"}, {"formula": "Ni3Ge", "space_group": "Pm-3m", "share_of_atoms": 0.2, "formation_energy_eV_per_atom": -0.244, "structure_is_from": "the Materials Project"}], "energy_above_that_mixture_meV_per_atom": 0}, "structure": {"cell": {"a": 3.534, "c": 17.669}, "sites": [["Ni", "1a", 0, 0, 0], ["Ni", "2e", 0, 0.5, 0.5], ["Ni", "2g", 0, 0, 0.2008], ["Ni", "2g", 0, 0, 0.4002], ["Ni", "4i", 0, 0.5, 0.1005], ["Ni", "4i", 0, 0.5, 0.3002], ["Ga", "1c", 0.5, 0.5, 0], ["Ge", "2h", 0.5, 0.5, 0.1993], ["Ge", "2h", 0.5, 0.5, 0.3999]], "relaxed_in": "r²SCAN", "before_relaxation": {"source": "a calculated one from the Alexandria database", "space_group": "P4/mmm", "cell": {"a": 3.577, "c": 17.889}, "sites": [["Ni", "1a", 0, 0, 0], ["Ni", "2e", 0, 0.5, 0.5], ["Ni", "2g", 0, 0, 0.201], ["Ni", "2g", 0, 0, 0.4002], ["Ni", "4i", 0, 0.5, 0.1007], ["Ni", "4i", 0, 0.5, 0.3002], ["Ga", "1c", 0.5, 0.5, 0], ["Ge", "2h", 0.5, 0.5, 0.1988], ["Ge", "2h", 0.5, 0.5, 0.3997]]}}, "notes_on_the_results": {"notes": ["The relaxed crystal is itself among the listed phases, one from Alexandria.", "The magnetic order is undecided, since the lowest states are too close to rank with confidence. DFT often gives a metal weak moments that the real one lacks, so this one's may not be real."]}, "run_times": {"relaxation_and_ground_state": ["The learned potential PET-OMat, first guess at the structure, which DFT may not use (20 atoms): 14 s on 4 vCPUs (Intel Xeon).", "r²SCAN single point, 7 runs (20 atoms): from 24 s (162 k-points, spin-polarised, light settings) to 1.9 min (144 k-points, spin-polarised, light settings) on 4 vCPUs, summing to 6.4 min.", "r²SCAN single point, 13 runs (spin-polarised): from 18 s (20 atoms, 196 k-points, light settings) to 4.1 min (40 atoms, 81 k-points, light settings) on 16 vCPUs (Intel Xeon), summing to 24 min.", "r²SCAN relaxation (20 atoms, 256 k-points, spin-polarised, 6 steps): 50 s on 16 vCPUs (Intel Xeon).", "r²SCAN single point (40 atoms, 81 k-points, spin-polarised, light settings): 6.6 min on 16 vCPUs (Intel Xeon).", "r²SCAN single point with band energies (20 atoms, 968 k-points, bands at 130 k-points, spin-polarised): 2.0 min on 16 vCPUs (Intel Xeon).", "Together these used 9.3 vCPU-hours."]}}